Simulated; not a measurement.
{"material": "amorphous SiO₂/largely crystalline HfO₂ with an oxide layer of 50% Ge and 50% Ho", "family": "dipole layers between amorphous silica and largely crystalline hafnia", "design": {"dopant": "Ho", "codopant": "Ge", "share": 50}, "added_cations_1e14_per_cm2": {"Ge": 3.63, "Ho": 3.63}, "method": "Learned potentials made this structure. NEP89 quenched the two films, and PET-MAD relaxed them, and then, with every mass set to 25 u, melted the middle of the stack at 5000 K, held it at 3200 K for 4.5 ps, cooled it to 1400 K in 9 ps and then to 100 K, and relaxed it. r²SCAN in our DFT code at 500 eV (PAW, Γ point, dipole correction) then relaxed it for up to 12 steps, towards 0.12 eV/Å. Atoms tagged 0 stayed where the potentials put them, and those tagged 2 moved as one body. The undoped stacks' and crystalline oxides' values were calculated beforehand in our DFT code, with the same PAW files. A threshold shift is the vacuum step of a blank, which is the same stack with a layer of HfO₂, less this stack's. The learned potential is poor for open 4f shells, so it melted Y in place of Ho, and only the DFT relaxation tells the two apart. There Ho is trivalent, with its 4f electrons held in the core, so their levels are left out of the gap.", "check_against_measurements": "This method missed its check: for six elements, differences between mean shifts were 0.32 V off, where 0.25 was allowed and predicting no change gives 0.44. That supports a large change's direction, and not its size. The other quantities are unchecked. No measured shift was compared for Ge. No measured shift was compared for Ho.", "limits": "There is no silicon channel, gate metal or fixed charge, and the layer was put at the interface by hand. The potentials have no explicit long-range electrostatics. PET-MAD's energies favour large dipoles more than r²SCAN's do, so it probably exaggerates differences between layers. The slab's free faces can set its gap. The melt's height is fixed by an assumed volume for each oxide, which the added thickness mostly repeats.", "note": "This is one small glass. Its step scatters from glass to glass by 0.6 to 1.2 V, depending on the layer, so only the mean of many is a prediction. A state's shares are as our DFT code divides it among the atoms, and another division would give other shares.", "caution": "Some of these results are doubtful; see the notes after them.", "zero_of_the_shifts": "The blank only adds HfO₂ to HfO₂, which should shift nothing, yet its vacuum step lies 0.26 ± 0.05 V from that of the stack with no layer, for an unknown cause. So the zero of these shifts is unsure by about that much, and those from the blank were mostly more negative than the measured ones. This layer's mean shift is negative from the blank and positive from the stack with no layer, so the calculation doesn't show which way it moves a threshold.", "threshold_shift_of_all_cells_V": {"mean": -0.225, "standard_error": 0.069, "cells": 126, "mean_from_the_stack_with_no_layer": 0.033}, "r2SCAN": {"vacuum_step_hafnia_less_silica_eV": -1.404, "slab_gap_eV": 3.798, "highest_filled_state_shares": {"O": 0.94, "Si": 0.02, "Hf": 0.0, "Ho": 0.03, "Ge": 0.0}, "lowest_empty_state_shares": {"O": 0.43, "Si": 0.0, "Hf": 0.53, "Ho": 0.01, "Ge": 0.04}, "threshold_shift_V": -0.145, "largest_force_left_eV_per_angstrom": 0.078, "dopants": {"Ge": {"effective_coordination_number": 3.98, "oxygen_bond_angstrom": 1.759, "share_of_its_oxygens_on_Si": 0.33, "share_of_its_oxygens_on_Hf": 0.53}, "Ho": {"effective_coordination_number": 4.55, "oxygen_bond_angstrom": 2.242, "share_of_its_oxygens_on_Si": 0.41, "share_of_its_oxygens_on_Hf": 0.53}}, "Si_O_Si_bridges": 41, "oxygens_on_one_Si": 14, "O_O_bonds": 0}, "structure_from_the_learned_potentials": {"cell_angstrom": [10.5, 10.5, 29.0], "elements": "O O Si O O O O O O O Si O O O Si Si O O Si Si O O Si Si O O Si O Si Si O Si Si Si Si Si O Si Si O Si O Si O O O O O Si O O O O O O Si O O O O O O O Si O O Si O O O O O Hf O O Hf O O O O O Hf Hf Hf O Hf O O O O Hf O O O Hf O O Hf Hf O O O O O O O Hf O O O Hf Hf Hf O O O O O O O O Hf O O O Hf Hf Hf O Hf O Hf O O Hf O O O O Hf Hf Hf O O O O Ho O O Ge Ge O Ge O Ge O O Ho O Ho O O O O O Ho", "tags": "0101110100101101000010010111110001110000000001010000111101111101111110002112122122111122222122111122112112122111211221212211211212222112112212211111111111111111111111", "positions_angstrom": [[8.918, 8.432, 8.218], [10.275, 6.915, 11.371], [9.775, 1.052, 6.984], [6.777, 9.338, 9.494], [9.143, 9.181, 10.719], [5.875, 0.663, 11.102], [4.837, 8.443, 7.816], [8.535, 8.07, 13.037], [6.283, 1.078, 8.432], [0.777, 1.049, 6.397], [7.225, 8.25, 13.924], [5.702, 6.305, 5.388], [1.127, 0.009, 10.655], [5.088, 6.868, 9.848], [7.134, 6.383, 6.26], [1.407, 10.227, 12.263], [3.78, 4.45, 5.133], [2.109, 9.531, 5.272], [1.842, 8.138, 6.113], [5.511, 2.351, 7.786], [6.018, 9.079, 13.261], [2.535, 3.349, 7.086], [4.111, 5.93, 5.783], [8.023, 4.014, 10.266], [6.579, 3.515, 7.563], [9.313, 3.036, 13.621], [0.478, 1.257, 9.834], [2.798, 6.609, 11.229], [9.709, 8.296, 11.966], [8.152, 8.527, 9.625], [4.159, 5.885, 7.407], [8.142, 3.76, 7.285], [2.794, 3.078, 8.655], [9.91, 4.24, 14.552], [2.607, 5.015, 11.081], [10.289, 5.417, 11.942], [8.94, 2.442, 6.685], [2.239, 0.499, 5.97], [9.228, 8.556, 6.627], [8.087, 7.658, 5.858], [5.133, 6.892, 8.25], [8.111, 5.044, 6.26], [3.501, 2.99, 5.822], [4.367, 2.756, 8.855], [4.866, 2.257, 6.312], [10.155, 2.154, 10.908], [2.849, 6.98, 5.464], [6.586, 4.768, 10.289], [3.508, 9.333, 8.145], [3.264, 0.193, 7.251], [6.653, 6.576, 7.802], [2.259, 8.384, 7.682], [7.708, 7.111, 10.285], [1.088, 4.596, 11.541], [10.202, 5.485, 13.562], [6.906, 1.671, 11.863], [0.204, 7.961, 6.17], [2.639, 4.44, 9.535], [7.564, 2.538, 10.691], [5.861, 6.408, 12.192], [8.978, 2.172, 16.698], [2.903, 9.822, 12.602], [8.663, 4.085, 8.796], [5.738, 0.053, 9.609], [4.155, 10.003, 9.533], [8.957, 4.69, 11.371], [6.377, 6.301, 10.693], [1.754, 1.99, 9.184], [8.185, 0.864, 12.576], [9.102, 10.183, 6.375], [2.8, 1.732, 5.039], [9.939, 0.973, 8.604], [10.321, 8.003, 23.534], [4.069, 4.274, 18.012], [0.162, 4.071, 18.26], [6.821, 2.755, 23.536], [1.525, 10.399, 20.338], [1.574, 4.048, 23.908], [3.321, 1.28, 22.147], [6.899, 5.219, 18.165], [10.32, 9.254, 21.95], [3.321, 2.754, 23.534], [7.982, 1.333, 18.13], [10.189, 9.822, 19.53], [0.751, 0.996, 13.107], [7.056, 4.023, 19.854], [8.571, 1.609, 23.961], [3.321, 6.53, 22.149], [6.822, 6.53, 22.148], [8.57, 9.298, 23.908], [8.572, 5.417, 22.436], [0.701, 8.055, 18.752], [10.322, 6.532, 22.145], [1.57, 1.607, 23.959], [3.301, 0.61, 19.701], [4.369, 9.42, 15.459], [2.255, 2.513, 19.867], [0.089, 3.133, 19.967], [3.321, 8.004, 23.536], [5.071, 1.608, 23.96], [0.417, 9.02, 12.707], [2.478, 7.734, 16.436], [10.321, 1.281, 22.148], [8.428, 0.161, 20.204], [3.804, 1.467, 17.942], [5.072, 6.858, 23.96], [5.172, 2.775, 16.921], [6.82, 9.253, 21.952], [10.32, 4.005, 21.954], [6.915, 9.799, 17.955], [7.17, 5.674, 16.111], [0.339, 2.45, 16.906], [6.822, 8.002, 23.535], [1.367, 5.059, 20.328], [3.083, 9.579, 18.271], [5.067, 4.048, 23.909], [8.568, 4.05, 23.91], [5.255, 6.978, 16.681], [6.821, 1.28, 22.149], [5.753, 7.608, 19.628], [8.574, 6.857, 23.961], [5.071, 0.167, 22.436], [8.602, 5.28, 20.326], [3.134, 6.624, 18.945], [3.321, 4.004, 21.95], [3.104, 4.303, 19.81], [6.872, 9.142, 19.896], [1.57, 0.168, 22.433], [5.082, 4.96, 20.292], [5.071, 5.418, 22.436], [5.07, 9.298, 23.909], [8.57, 0.169, 22.435], [6.821, 4.003, 21.952], [4.218, 1.685, 15.421], [5.08, 6.197, 18.517], [1.569, 9.298, 23.906], [8.717, 8.214, 19.653], [8.579, 2.744, 19.703], [3.321, 9.252, 21.951], [10.321, 2.754, 23.536], [3.172, 0.293, 16.424], [1.57, 5.418, 22.436], [1.57, 6.857, 23.961], [5.133, 0.063, 20.3], [9.388, 9.992, 17.555], [7.59, 9.286, 15.241], [5.177, 4.639, 13.366], [1.369, 0.862, 16.275], [10.473, 1.378, 18.844], [4.048, 7.676, 15.575], [2.343, 7.967, 18.18], [6.881, 6.809, 14.553], [8.118, 8.966, 16.91], [6.602, 1.402, 16.456], [9.762, 1.74, 12.573], [6.11, 2.378, 13.082], [3.662, 4.257, 12.053], [4.047, 7.993, 12.209], [0.656, 3.691, 15.397], [5.964, 0.52, 14.557], [6.316, 2.533, 18.671], [3.951, 6.787, 14.116], [5.766, 4.271, 15.622], [8.394, 7.242, 17.046], [8.762, 4.748, 15.579], [9.643, 6.414, 18.836]]}, "structure_after_r2SCAN": {"cell_angstrom": [10.5, 10.5, 29.0], "elements": "O O Si O O O O O O O Si O O O Si Si O O Si Si O O Si Si O O Si O Si Si O Si Si Si Si Si O Si Si O Si O Si O O O O O Si O O O O O O Si O O O O O O O Si O O Si O O O O O Hf O O Hf O O O O O Hf Hf Hf O Hf O O O O Hf O O O Hf O O Hf Hf O O O O O O O Hf O O O Hf Hf Hf O O O O O O O O Hf O O O Hf Hf Hf O Hf O Hf O O Hf O O O O Hf Hf Hf O O O O Ho O O Ge Ge O Ge O Ge O O Ho O Ho O O O O O Ho", "tags": "0101110100101101000010010111110001110000000001010000111101111101111110002112122122111122222122111122112112122111211221212211211212222112112212211111111111111111111111", "positions_angstrom": [[8.918, 8.432, 8.218], [10.192, 6.846, 11.422], [9.775, 1.052, 6.984], [6.764, 9.312, 9.464], [9.094, 9.117, 10.747], [5.875, 0.609, 11.098], [4.837, 8.443, 7.816], [8.459, 8.004, 13.084], [6.283, 1.078, 8.432], [0.777, 1.049, 6.397], [7.113, 8.14, 13.931], [5.702, 6.305, 5.388], [1.099, -0.051, 10.632], [5.059, 6.841, 9.848], [7.134, 6.383, 6.26], [1.372, 10.141, 12.236], [3.78, 4.45, 5.133], [2.109, 9.531, 5.272], [1.842, 8.138, 6.113], [5.511, 2.351, 7.786], [5.911, 8.962, 13.247], [2.535, 3.349, 7.086], [4.111, 5.93, 5.783], [7.998, 3.97, 10.259], [6.579, 3.515, 7.563], [9.299, 2.935, 13.622], [0.491, 1.232, 9.828], [2.742, 6.544, 11.232], [9.632, 8.232, 12.002], [8.127, 8.488, 9.618], [4.159, 5.885, 7.407], [8.142, 3.76, 7.285], [2.794, 3.078, 8.655], [9.815, 4.147, 14.582], [2.543, 4.959, 11.081], [10.225, 5.348, 11.982], [8.94, 2.442, 6.685], [2.239, 0.499, 5.97], [9.228, 8.556, 6.627], [8.087, 7.658, 5.858], [5.133, 6.892, 8.25], [8.111, 5.044, 6.26], [3.501, 2.99, 5.822], [4.367, 2.756, 8.855], [4.866, 2.257, 6.312], [10.165, 2.119, 10.911], [2.849, 6.98, 5.464], [6.556, 4.718, 10.25], [3.508, 9.333, 8.145], [3.264, 0.193, 7.251], [6.653, 6.576, 7.802], [2.259, 8.384, 7.682], [7.659, 7.074, 10.281], [1.024, 4.547, 11.538], [10.167, 5.39, 13.607], [6.904, 1.603, 11.871], [0.204, 7.961, 6.17], [2.593, 4.428, 9.527], [7.541, 2.498, 10.702], [5.815, 6.295, 12.184], [8.764, 2.037, 16.716], [2.862, 9.701, 12.566], [8.663, 4.085, 8.796], [5.734, 0.032, 9.596], [4.146, 10.005, 9.525], [8.888, 4.627, 11.412], [6.339, 6.241, 10.684], [1.783, 1.955, 9.191], [8.188, 0.792, 12.545], [9.102, 10.183, 6.375], [2.8, 1.732, 5.039], [9.939, 0.973, 8.604], [10.072, 7.774, 23.547], [3.854, 4.073, 18.007], [-0.092, 3.9, 18.292], [6.571, 2.526, 23.549], [1.283, 10.182, 20.341], [1.324, 3.82, 23.921], [3.071, 1.051, 22.159], [6.7, 5.055, 18.163], [10.07, 9.026, 21.963], [3.071, 2.525, 23.547], [7.751, 1.165, 18.118], [9.95, 9.629, 19.53], [0.748, 0.916, 13.092], [6.814, 3.838, 19.854], [8.322, 1.38, 23.973], [3.071, 6.302, 22.161], [6.572, 6.301, 22.161], [8.32, 9.069, 23.921], [8.322, 5.189, 22.448], [0.432, 7.843, 18.691], [10.072, 6.304, 22.157], [1.32, 1.378, 23.971], [3.053, 0.389, 19.677], [4.174, 9.245, 15.452], [2.042, 2.306, 19.828], [-0.169, 2.951, 19.983], [3.072, 7.775, 23.548], [4.821, 1.379, 23.973], [0.359, 8.961, 12.707], [2.264, 7.51, 16.384], [10.071, 1.052, 22.16], [8.193, -0.038, 20.222], [3.631, 1.242, 17.931], [4.822, 6.629, 23.973], [4.95, 2.602, 16.895], [6.57, 9.024, 21.964], [10.07, 3.776, 21.967], [6.663, 9.615, 17.961], [6.977, 5.51, 16.102], [0.122, 2.293, 16.942], [6.573, 7.774, 23.548], [1.134, 4.838, 20.35], [2.813, 9.374, 18.238], [4.817, 3.82, 23.922], [8.318, 3.821, 23.923], [5.05, 6.798, 16.68], [6.572, 1.052, 22.161], [5.538, 7.399, 19.628], [8.324, 6.628, 23.973], [4.821, -0.061, 22.448], [8.368, 5.074, 20.336], [2.895, 6.435, 18.911], [3.071, 3.775, 21.963], [2.866, 4.104, 19.805], [6.614, 8.96, 19.902], [1.32, -0.061, 22.446], [4.845, 4.762, 20.294], [4.821, 5.189, 22.449], [4.821, 9.069, 23.921], [8.32, -0.06, 22.448], [6.571, 3.774, 21.965], [4.013, 1.505, 15.389], [4.849, 6.002, 18.509], [1.319, 9.07, 23.919], [8.466, 8.027, 19.657], [8.33, 2.554, 19.706], [3.072, 9.024, 21.964], [10.072, 2.525, 23.549], [2.964, 0.125, 16.404], [1.32, 5.19, 22.449], [1.32, 6.629, 23.973], [4.881, -0.147, 20.309], [9.142, 9.841, 17.57], [7.403, 9.178, 15.252], [5.11, 4.526, 13.327], [1.163, 0.708, 16.31], [10.249, 1.198, 18.865], [3.858, 7.503, 15.562], [2.081, 7.757, 18.124], [6.756, 6.697, 14.566], [7.88, 8.813, 16.918], [6.391, 1.231, 16.424], [9.761, 1.659, 12.558], [6.067, 2.274, 13.092], [3.587, 4.165, 12.036], [4.001, 7.876, 12.232], [0.511, 3.606, 15.504], [5.752, 0.388, 14.527], [6.092, 2.372, 18.642], [3.852, 6.643, 14.079], [5.576, 4.112, 15.591], [8.152, 7.092, 17.059], [8.59, 4.631, 15.539], [9.327, 6.243, 18.816]]}, "notes_on_the_results": {"known_limit": "Where our DFT code holds a lanthanide's 4f shell in the core, it uses pslibrary's PAW files with an added f projector. That projector was set by agreement with VASP, so a repeat in VASP isn't wholly independent. "}, "run_times": ["melt and quench of 2 cells with the learned potential PET-MAD, 64 runs (166 atoms): 2,345 to 5,804 s each on 4 vCPUs (AMD EPYC, Intel Xeon).", "r²SCAN relaxation in our DFT code, 127 runs (166 atoms): 104 to 1,293 s each on 16 vCPUs (AMD EPYC, Intel Xeon).", "HSE06 single point in our DFT code, 4 runs (166 atoms): 643 to 992 s each on 16 vCPUs (AMD EPYC)."]}